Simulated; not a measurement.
{"formula": "Ti3Mn4Al", "space_group": "P4/mmm", "property": "Bader charges", "method": {"name": "r²SCAN, with Bader's analysis of the density", "program": "our DFT code", "known_error": "In our tests on over 100 crystals, our DFT code's and VASP's mean charges of an element differed by 0.01 e in the median, and by about 0.3 e at most, in perchlorates, where our DFT code's match a calculation with all the electrons."}, "notes": ["Sites are numbered by element in the order of the structure's list, and are given only where an element's atoms differ by 0.05 e or more.", "A Bader charge is not an oxidation state: in a salt it's usually smaller, and in an alloy it also counts how the atoms share the space.", "Our own script averages the atoms' charges, and gives any maximum of the density on a bond between two like atoms of a non-metal or metalloid to those atoms.", "Electrons between the atoms, as in an electride, count as an atom's unless the density has a maximum there.", "The remaining notes are on the crystal's structure and ground state.", "r²SCAN can give a metal moments that are too large, or that the real one lacks, and can choose the wrong order.", "r²SCAN's large moments on Mn made several metals' volumes over 5% too large in our tests."], "caution": "The crystal's structure or ground state is in some doubt; see the notes after the results.", "structure": {"cell": {"a": 3.124, "c": 11.853}, "sites": [["Ti", "1a", 0, 0, 0], ["Ti", "2g", 0, 0, 0.2546], ["Mn", "2h", 0.5, 0.5, 0.1285], ["Mn", "2h", 0.5, 0.5, 0.3753], ["Al", "1b", 0, 0, 0.5]], "relaxed_in": "r²SCAN", "starting_structure": "a calculated one from the Alexandria database"}, "values": {"mean_charges_e": {"Ti": 1.05, "Mn": -0.88, "Al": 0.38}, "charges_of_unlike_sites_e": {"Mn1": -1.01, "Mn2": -0.75}, "mean_basin_volumes_Å3": {"Ti": 11.1, "Mn": 17.3, "Al": 12.9}}, "ground_state": {"method": "r²SCAN", "program": "our DFT code", "energy_above_hull_meV_per_atom": 51, "magnetic_order": "antiferromagnetic", "kind_of_order_is_decided_in_this_method": false}, "notes_on_the_results": {"notes": ["The remaining notes are on the crystal's structure and ground state.", "The magnetic order is undecided, since the lowest states are too close to rank with confidence."]}, "run_times": {"this_property": ["Our DFT code, r²SCAN single point with Bader charges (16 atoms, 512 k-points, spin-polarised): 65 s on 16 vCPUs (AMD EPYC)."]}}